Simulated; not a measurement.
{"property": "binding of a point defect to a dislocation", "host": "GaP", "host_structure": "zinc-blende", "dislocation": "perfect screw dislocation", "burgers_vector": "1/2⟨110⟩, 3.86 Å long", "line": "⟨110⟩", "form": "glide set, reconstructed with a double period, which in r²SCAN lies 0.04 eV/Å above the lowest form found", "defect": "interstitial Zn", "series": ["Interstitials at the perfect screw dislocation (glide set) in GaP, by defect", "Interstitial Zn at the dislocations of GaP, by dislocation"], "definition": "The defect's energy in the perfect crystal less that at its best place found at the core, each over the same cell without it, so that a positive value means attraction. The defect is defined by the atoms added and removed, and may take any shape. The main value has the Fermi level at the middle of each method's own gap, and on each side the charge that HSE06 makes stable there, among those found. The cores' own bands keep their filling.", "cell": "A periodic cell of 576 atoms, 15.4 Å long along the line, has two straight dislocations of opposite sign. Each lies 19 Å from the nearest other, and the cell was strained to cancel its mean stress, except along the line. They were begun undissociated, and the cell is too small for widely split partials. One dislocation takes the defect.", "method": "Plane-wave PAW DFT in our DFT code, at 0 K, with no vibrations or spin–orbit coupling. Every run has a cutoff of 330 eV (the middle of its fade, and below the program's default for many elements) and Gaussian smearing of 0.01 eV. r²SCAN relaxed the structures, at its own lattice. The values in HSE06 and a dielectric-dependent r²SCAN hybrid (10.7% exact exchange, which is 1/ε∞ in r²SCAN) are single points on those. Each supercell's energy follows our DFT code's search for lower electronic states, magnetic ones included. The reference is a perfect supercell of 576 atoms with the same length along the line. Forces are under 0.02 eV/Å, at the k-point (¼, ¼, ¼). Charged cells have Kumagai and Oba's correction, with r²SCAN's static permittivity (a mean of 11.4), and the two cells are aligned by the potential at the atoms farthest from the cores. A charge counts only where our own test finds its carriers bound to the defect, and not spread through the cell or along a core. A carrier that only a hybrid's own relaxation would trap is missed.", "search": "At the core the learned potential PET-MAD made 96 relaxations, from unlike hollows and other places and from random leaps. At each charge of the main search another learned potential relaxed 76 starts. In 160 more in all, the interstitial had changed places with a near atom. DFT relaxed 26 structures: the lowest of those, and at other charges its own lowest and some with a bond opened. The perfect crystal was searched likewise, with 10 in DFT.", "known_errors": "This kind of calculation missed its small check against measurements. In Si, r²SCAN binds neutral O 44% and neutral B 90% more strongly than measured, and neutral Au 53% more weakly, though measurements average over sites. A weaker check of sites, mostly against images of nitride alloys, passed with 9 of 10: in eight cases in GaN, AlN and diamond (four from one experiment) r²SCAN puts the solute on the observed side of the core, as its size alone would, and in GaN it picks the dislocation that gathers more Al, but not the one that gathers more Mg. Binding energies in other hosts, and the charge levels, are unchecked. In 15 repeats, a cell with 1.8 times the atoms changed r²SCAN's binding by 0.025 eV (3%) on average, and by up to 0.08 eV (20%) for a charged dopant in GaAs. In 5, a longer line changed it by 0.016 eV (1%) on average. In 29 random cases, two searches from different seeds, one twice as wide and neither with exchanges of atoms, gave main values within 0.05 eV in 25. For a vacancy and an interstitial in SiC they differed by 0.6 and 0.7 eV (19 and 66%). In 6 cases the energy at some charge differed by over 0.1 eV, so the other charges and the levels are less sure. On 67 bindings in 14 semiconductors, r²SCAN in VASP differed by 0.024 eV (2%) on average, and at most by 0.18 eV (43%), for Cu in InP. That leaves out five in which VASP ended in another spin state, and those in which it gave no value. In 58 tests of r²SCAN, PBEsol and RPBE on small cells, these settings gave forces within 0.5% of those at 600 eV with the default cores.", "charge": {"at_the_core": 0, "in_the_perfect_crystal": 2}, "binding_energy_eV": {"r²SCAN": 2.83, "HSE06": 2.63, "dielectric-dependent r²SCAN hybrid": 2.87}, "agreement": "All find attraction. They span 0.24 eV, or 9% of their mean size.", "by_charge": {"+2": {"r²SCAN at the core": "2 P at 2.18–2.25 Å, 0.0 μB", "r²SCAN in the perfect crystal": "4 P + 6 Ga at 2.40–2.85 Å, 0.0 μB", "binding_eV": {"r²SCAN": 1.28, "HSE06": 1.24}}, "+1": {"r²SCAN at the core": "3 P at 2.30–2.38 Å, 1.0 μB", "r²SCAN in the perfect crystal": "4 P + 6 Ga at 2.41–2.83 Å, 1.0 μB", "binding_eV": {"r²SCAN": 2.07, "HSE06": 2.04}}, "0": {"r²SCAN at the core": "3 P at 2.28–2.38 Å, 0.0 μB", "r²SCAN in the perfect crystal": "4 P + 1 Ga at 2.23–2.52 Å, 0.0 μB", "binding_eV": {"r²SCAN": 2.89, "HSE06": 2.92}}, "−1": {"r²SCAN at the core": "2 P + 4 Ga at 2.33–2.75 Å, 1.0 μB, but not stable while the clean core is neutral, so the core itself may hold these carriers", "r²SCAN in the perfect crystal": "not calculated"}, "−2": {"r²SCAN at the core": "4 P at 2.29–2.71 Å, 0.0 μB, but not stable while the clean core is neutral, so the core itself may hold these carriers", "r²SCAN in the perfect crystal": "leaves electrons in a band"}}, "charge_levels": {"about": "Transitions between the charges that count, in eV above the perfect crystal's valence edge, so with no shallow, hydrogen-like ones. HSE06 has only the charges that r²SCAN makes stable, or nearly so, in or near its gap, at the core or in the crystal. The core's are given only within the window in which the clean core stays neutral, as judged by the clean array's bands and by opening a bond to trap two carriers. Here it's narrowed by a deeper trap, which separate runs found by relaxing a guest's charged form without the guest.", "r²SCAN": {"crystal's_gap": 1.85, "in_the_perfect_crystal": {"+2/0": 0.95}, "window": [0.16, 1.29], "at_the_core": "none found", "binding_eV_with_the_Fermi_level_at_the_window's_ends": [1.31, 2.89]}, "HSE06": {"crystal's_gap": 2.23, "in_the_perfect_crystal": {"+2/0": 1.26}, "window": [0.4, 1.68], "at_the_core": "none found", "binding_eV_with_the_Fermi_level_at_the_window's_ends": [1.24, 2.92]}}, "by_place": {"about": "r²SCAN's binding at each unlike place that it relaxed, with the charge +2 there and in the perfect crystal. It leaves out 2 where the defect didn't hold that charge or the other dislocation changed, which may be lower.", "columns": ["x from the core's middle (Å)", "y", "the clean site's volume (% over the crystal's)", "nearest atoms", "binding (eV)"], "rows": [[0.5, -0.2, 2.8, "2 P at 2.18–2.25 Å", 1.28], [-0.3, 0.8, 5.0, "3 P + 1 Ga at 2.25–2.74 Å", 1.23], [-1.4, 0.9, 4.7, "4 P + 4 Ga at 2.46–3.04 Å", 1.03]]}, "structures_in_r²SCAN": {"about": "Of the main states. Atoms are given in Å from the guest, with z along the line, and at the core y normal to {111}. The crystal's nearest neighbours are 2.36 Å apart. An interstitial's clean site is the six nearest atoms of the clean cell. A Löwdin charge depends on its basis, and suits only a comparison of the two places.", "clean_core": {"period_ang": 7.71, "in_7.71_ang_of_line": {"rings_of_3_4_5_or_7_atoms": {"5": 4, "7": 8}, "atoms_without_their_four_usual_neighbours": {"Ga bonded to 1 Ga and 3 P": 2, "P bonded to 3 Ga and 1 P": 2}}, "shortest_and_longest_bonds_ang": {"Ga–P": [2.3, 2.52], "P–P": [2.3, 2.3], "Ga–Ga": [2.62, 2.62]}, "least_and_greatest_bond_angle_deg": [91, 127]}, "at_the_core": {"ang_from_the_core's_middle": 0.8, "clean_site's_Voronoi_volume_percent_over_the_crystal's": 5.0, "electron's_potential_energy_at_the_clean_site_over_the_far_atoms'_eV": -0.11, "nearest_atoms": "3 P at 2.28–2.38 Å", "host_atoms_that_moved_over_0.3_bonds": 2, "Lowdin_charge_e": 1.25, "moment_added_to_the_cell_muB": 0.0, "atoms": ["Zn 0.00 0.00 0.00", "P 1.49 -0.51 -1.65", "P 1.22 -0.41 1.96", "P -2.17 -0.23 -0.94", "Ga 0.35 0.91 -2.97", "Ga -0.32 0.60 3.31", "Ga -2.19 -2.59 -0.62", "P -0.16 2.80 2.09", "Ga 1.21 -2.73 1.90", "P -0.10 2.97 -1.94", "Ga -3.50 0.52 0.80", "Ga 1.25 -2.78 -2.01", "P -2.43 -0.28 2.80", "Ga 3.53 0.46 -1.19", "Ga -1.28 3.58 0.17", "P -1.03 -3.42 1.40", "P 2.35 -3.53 0.01"]}, "in_the_perfect_crystal": {"nearest_atoms": "4 P + 6 Ga at 2.40–2.85 Å", "host_atoms_that_moved_over_0.3_bonds": 0, "Lowdin_charge_e": 1.44, "moment_added_to_the_cell_muB": 0.0, "charge_correction_eV": 0.26, "atoms": ["Zn 0.00 0.00 0.00", "P 2.26 0.80 0.00", "P 0.00 -2.40 0.00", "P -1.14 0.80 -1.96", "P -1.14 0.80 1.96", "Ga 1.16 1.64 -2.01", "Ga 2.32 -1.64 0.00", "Ga 1.16 1.65 2.01", "Ga -1.17 -1.64 -2.01", "Ga -1.17 -1.64 2.01", "Ga -2.33 1.65 0.00"]}}, "run_times": ["r²SCAN relaxation of the host alone in the dipole's cell, with a search for lower electronic states, in our DFT code (576 atoms): 46 s on one H200.", "a search of a defect's sites and shapes, with the learned potential PET-MAD, 2 runs (576 atoms): 224 to 380 s each on 16 vCPUs (Intel Xeon).", "r²SCAN relaxation of the defect in the dipole's cell, with a search for lower electronic states, in our DFT code, 26 runs (577 atoms): 43 to 351 s each on one H100.", "relaxations with a learned potential, and not DFT, 14 runs (577 atoms): 4 to 29 s each on one shared H100.", "r²SCAN relaxation of the host after the guest has left, in the dipole's cell, with a search for lower electronic states, in our DFT code, 6 runs (576 atoms): 49 to 65 s each on one H100.", "HSE06 single point of the defect in the dipole's cell, with a search for lower electronic states, in our DFT code, 4 runs (577 atoms): 90 to 100 s each on one H100.", "HSE06 single point of the host alone in the dipole's cell, with a search for lower electronic states, in our DFT code (576 atoms): 79 s on one H200.", "r²SCAN relaxation of carriers that the clean core traps, in the dipole's cell, with a search for lower electronic states, in our DFT code, 4 runs (576 atoms): 43 to 82 s each on one H200.", "HSE06 single point of carriers that the clean core traps, in the dipole's cell, with a search for lower electronic states, in our DFT code (576 atoms): 101 s on one H100.", "HSE06 single point of carriers that the clean core traps, in the dipole's cell, with a search for lower electronic states, in our DFT code, 2 runs (576 atoms): 78 to 92 s each on one H200.", "dielectric-dependent r²SCAN hybrid single point of the defect in the dipole's cell, with a search for lower electronic states, in our DFT code (577 atoms): 119 s on one H100.", "dielectric-dependent r²SCAN hybrid single point of the host alone in the dipole's cell, with a search for lower electronic states, in our DFT code (576 atoms): 114 s on one H200.", "r²SCAN relaxation of the host alone in the perfect supercell, with a search for lower electronic states, in our DFT code (576 atoms): 35 s on one H200.", "r²SCAN relaxation of the defect in the perfect supercell, with a search for lower electronic states, in our DFT code, 10 runs (577 atoms): 41 to 66 s each on one H100.", "HSE06 single point of the defect in the perfect supercell, with a search for lower electronic states, in our DFT code, 3 runs (577 atoms): 89 to 97 s each on one H100.", "HSE06 single point of the host alone in the perfect supercell, with a search for lower electronic states, in our DFT code (576 atoms): 79 s on one H200.", "dielectric-dependent r²SCAN hybrid single point of the defect in the perfect supercell, with a search for lower electronic states, in our DFT code (577 atoms): 120 s on one H100.", "dielectric-dependent r²SCAN hybrid single point of the host alone in the perfect supercell, with a search for lower electronic states, in our DFT code (576 atoms): 112 s on one H200."]}